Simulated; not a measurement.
{"formula": "KBH4", "space_group": "P4_2/nmc", "property": "point defect", "of": {"defect": "H vacancy"}, "method": {"name": "r²SCAN supercell at one k-point, searched from several starting structures in PBEsol, corrected for its size, and set against HSE06's band edges", "program": "VASP 6.6.1, with our DFT code for the band edges and the permittivity, and pydefect 0.10.1 for the correction", "known_error": "Seven anion vacancies' levels were 0.6 eV from measured ones on average; formation energies were 0.5 eV off for Schottky and Frenkel pairs, nearly all in halides, and a like calculation of neutral oxygen vacancies was 0.8 eV off."}, "notes": ["Charges from +1 to −1 were calculated, in a supercell of 96 atoms whose images lie 11.4 Å apart. There, at one mean-value k-point, away from Γ, VASP relaxed five defect structures with PBEsol, and then, with r²SCAN, the best at each charge that the defect held. A relaxation stops, often at its first step in the second functional, once it is predicted to gain under 4 meV more in the first or 8 meV in the second, and that gain is counted. One that runs out of steps may have up to 50 meV left. The size correction (after Kumagai and Oba) uses a static permittivity of 4.2 to 4.6 by axis.", "The remaining notes are on the crystal's structure and ground state.", "The gap in r²SCAN is typically 20 to 30% too narrow, by our tests."], "caution": "Some of these results are doubtful; see the notes after them.", "structure": {"origin_choice": 2, "cell": {"a": 4.676, "c": 6.555}, "sites": [["K", "2a", 0.75, 0.25, 0.75], ["B", "2b", 0.75, 0.25, 0.25], ["H", "8g", 0.25, 0.5362, 0.6423]], "relaxed_in": "r²SCAN", "starting_structure": "a measured one, of the deuterated compound, from the Crystallography Open Database"}, "values": {"host_band_gap_eV": 7.4, "stable_charges": [1, 0, -1], "transition_levels": [{"charges": "+1/0", "above_valence_band_eV": 3.25, "below_conduction_band_eV": 4.15}, {"charges": "0/-1", "above_valence_band_eV": 6.24, "below_conduction_band_eV": 1.17}], "formation_energy_with_fermi_level_at_valence_band_top_eV": {"+1": -1.96, "0": 1.29, "-1": 7.53}, "formation_energy_with_fermi_level_in_mid_gap_eV": 1.29, "growth_for_these_energies": {"chemical_potentials_from_elements_at_0_K_eV": {"H": -0.6}, "in_equilibrium_with": ["elemental K", "solid KB₃H from our own calculations"]}, "unpaired_electrons": {"+1": 0, "0": 1, "-1": 0}, "capture_of_a_carrier": {"charge_before": 1, "captures": "electron", "zero_phonon_line_eV": 4.15, "relaxation_energy_eV": 0.97, "mean_phonon_energy_meV": 60, "huang_rhys_factor": 16.3, "classical_barrier_to_nonradiative_capture_eV": 2.6, "emission_peak_if_radiative_eV": 3.18, "emission_width_at_300_K_eV": 0.63}}, "ground_state": {"method": "r²SCAN", "program": "our DFT code", "energy_above_hull_meV_per_atom": 0, "magnetic_order": "none"}, "notes_on_the_results": {"notes": ["Aligned by the mean electrostatic potential, HSE06's valence-band top lies 0.56 eV below r²SCAN's, and its conduction-band bottom 0.30 eV above r²SCAN's, whose gap is 6.54 eV with the supercell's settings. Unless it is said below, a deep level stays put while those edges move, so its depth changes by that edge's shift.", "At a charge of +1, its nearest B (at first 1.22 Å away) moves about 0.55 Å outwards. At a charge of 0, with one unpaired electron and 72% of the atoms' spin on one B, its nearest B (at first 1.22 Å away) moves about 0.2 Å outwards. At a charge of −1, its nearest B (at first 1.22 Å away) moves about 0.1 Å outwards.", "By these energies the crystal can't form from H₂ at 1000 K and 1 bar (−0.71 eV for H), so the growth that needs the least of that gas is taken, whether or not it is the best.", "At a charge of +1 the defect can capture an electron from the conduction-band bottom, which frees 4.15 eV. The atoms then move, by 3.4 amu^½ Å in mass-weighted distance, and give 0.97 eV to phonons, so the emission peaks at 3.18 eV. Of that relaxation, 0.39 eV is the correction for the cell's size, mostly for the ions' polarisation beyond it. The motion and its forces are only those within the cell. By the forces that set off that motion, the phonons' mean energy is 60 meV, and so the Huang–Rhys factor is 16. That makes the band 0.57 eV wide at half its height in the cold, and 0.63 eV at 300 K. The two states' parabolas cross 2.6 eV up, which is the classical barrier to capture without light. Any error in HSE06's gap passes into these energies. Stiff modes rule the phonons' mean energy, so the Huang–Rhys factor is a lower bound. In our tests in GaN, this method's emission peaks were 0.15 to 0.9 eV too low.", "With the Fermi level less than 1.96 eV above the valence-band top its energy is below zero, so it would form until it had pushed the Fermi level back.", "HSE06 often makes so wide a gap too narrow, by a few tenths of an eV or, in the widest, by over 2 eV, so levels may lie further from one edge or both than is given, and one just inside the true gap may be missed. The edges' error also passes into the formation energies of charged states, and of those with a shallow or localised carrier."]}, "run_times": {"this_property": ["Our DFT code, r²SCAN single point (12 atoms, 64 k-points): 6 s on 4 vCPUs (AMD EPYC).", "Our DFT code, HSE06 single point with band energies (12 atoms, 32 k-points, bands at 2 k-points): 12 s on 16 vCPUs (AMD EPYC).", "Our DFT code, r²SCAN single point with band energies (12 atoms, 180 k-points, bands at 4 k-points): 8 s on 4 vCPUs (AMD EPYC).", "Our DFT code, r²SCAN DFPT Γ-point phonons, permittivity and Born charges with their ground state (12 atoms, 64 k-points, further k-points of its own for the field's response): 12 s on 16 vCPUs (AMD EPYC).", "pydefect, finite-size charge corrections, 5 runs: 2 s each on 4 vCPUs (AMD EPYC), summing to 10 s.", "Its runs, timed or not, include those on the perfect crystal, and any on an element, but not those behind its hull of competing phases."]}}